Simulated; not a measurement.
{"formula": "ZnMnO2", "space_group": "Pna2_1", "property": "electronic permittivity and Born charges", "method": {"name": "HSE06 perturbation theory, with the ions held, on the structure from r²SCAN+U (U = 1.7 eV on Mn), in its magnetic order", "program": "dft", "known_error": "In our tests of HSE06 on 15 magnetic insulators, beside four in which it gave no value or didn't finish, the electronic permittivity was typically 6% from the measured one, and no crystal's mean error was much over 10%, except in two compounds of Eu, whose values were 20 and 51% too high."}, "notes": ["The indices and the reflectance, at normal incidence, hold well below the gap and above the vibrations, and the polarisability is by Clausius and Mossotti's relation. A single permittivity is a mean over directions, and the single index and the reflectance follow from the mean electronic permittivity. The principal indices are listed lowest first, and the birefringence is their spread.", "Tensors have x along a and y in the plane of a and b, and a Born tensor is that of the atom at its site's listed position, with a row for each direction of the field. An element's sites are numbered in the structure's order.", "The structure's stability wasn't tested in HSE06.", "The remaining notes are on the crystal's structure and ground state.", "In our tests on oxides of divalent Mn or Ni, the gap in r²SCAN with a U was mostly too narrow, by up to 1.8 eV.", "r²SCAN+U can choose the wrong magnetic order, or give one to a crystal that really has none."], "caution": "Some of these results are doubtful; see the notes after them.", "structure": {"cell": {"a": 5.697, "b": 6.635, "c": 5.319}, "sites": [["Zn", "4a", 0.0792, 0.1253, 0], ["Mn", "4a", 0.0839, 0.6244, 0.0004], ["O", "4a", 0.0765, 0.1184, 0.6285], ["O", "4a", 0.0907, 0.6318, 0.613]], "relaxed_in": "r²SCAN+U (U = 1.7 eV on Mn)", "starting_structure": "a calculated one from the Alexandria database"}, "values": {"electronic_permittivity": 3.84, "refractive_index": 1.96, "principal_refractive_indices": [1.954, 1.959, 1.969], "birefringence": 0.016, "reflectance_below_the_gap": 0.105, "electronic_polarisability_Å3_per_formula_unit": 5.84, "electronic_permittivity_tensor": [[3.84, 0, 0], [0, 3.82, 0], [0, 0, 3.88]], "born_charges_e": [{"site": "Zn", "mean": 2.08, "tensor": [[2.07, -0.01, -0.01], [0, 2.08, 0], [-0.01, -0.01, 2.1]]}, {"site": "Mn", "mean": 2.09, "tensor": [[2.03, 0.02, 0], [-0.04, 2.08, -0.02], [0.02, 0.04, 2.15]]}, {"site": "O1", "mean": -2.08, "tensor": [[-2.07, 0.01, 0.02], [0, -2.08, 0.02], [0.02, 0.01, -2.1]]}, {"site": "O2", "mean": -2.09, "tensor": [[-2.04, -0.02, 0.01], [-0.02, -2.08, -0.01], [0, 0, -2.15]]}]}, "ground_state": {"method": "r²SCAN+U", "program": "dft", "energy_above_hull_meV_per_atom": 9, "magnetic_order": "antiferromagnetic"}, "notes_on_the_results": {"notes": ["Where the gap without exact exchange is narrow or closed, as it is here, HSE06's electronic permittivity can be far off."]}, "run_times": {"this_property": ["HSE06 single point (16 atoms, 48 k-points, spin-polarised): 63 s on 16 vCPUs (AMD EPYC).", "HSE06 DFPT permittivity and Born charges with their ground state (16 atoms, 48 k-points, further k-points of its own for the field's response, spin-polarised): 11 min on 32 vCPUs (AMD EPYC).", "Together these used 6.1 vCPU-hours."]}}